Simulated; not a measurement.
{"formula": "Ti2Pd2InSb", "space_group": "I-42d", "property": "relaxed structure and formation energy", "method": {"name": "r²SCAN", "program": "dft", "known_error": "On alloys and other crystals with few anions or none in our tests, it missed measured formation enthalpies by 0.05 eV per atom and volumes by 1.5% on average. Its competing phases and elements may have used one too. Put on one zero, their energies agreed within 0.13 meV per atom in nine of ten, but about one magnetic run in fifty ended in another state."}, "notes": ["A learned potential took the relaxation's first steps, and DFT finished it. No distortion of lower symmetry was looked for, except any that an order of spins or orbitals brings, so the crystal may be unstable against one.", "The values with spin–orbit coupling rest on a further run, with no atom moved. All the others leave it out.", "The hull is built from a list of measured and predicted phases of these elements, in the same method. Most of those were relaxed by a learned potential and then loosely by DFT, which in a few left the potential's cell as it was.", "In our tests the cohesive energies of 22 transition metals missed by 0.4 eV per atom on average, and a compound carries its elements' errors in proportion.", "Our list of phases has no other structure of this formula, so none was compared.", "In an intermetallic compound, boride, carbide or silicide of a transition metal, the gap in r²SCAN can be too wide as well as too narrow."], "caution": "Some of these results are doubtful; see the notes after them.", "structure": {"cell": {"a": 6.166, "c": 12.382}, "sites": [["Ti", "8c", 0, 0, 0.2454], ["Pd", "8d", 0.256, 0.25, 0.125], ["In", "4a", 0, 0, 0], ["Sb", "4b", 0, 0, 0.5]], "relaxed_in": "r²SCAN", "before_relaxation": {"source": "a calculated one from the Open Quantum Materials Database", "space_group": "I-42d", "cell": {"a": 6.182, "c": 12.415}, "sites": [["Ti", "8c", 0, 0, 0.2455], ["Pd", "8d", 0.2564, 0.25, 0.125], ["In", "4a", 0, 0, 0], ["Sb", "4b", 0, 0, 0.5]]}}, "values": {"formation_energy_eV_per_atom": -0.602, "energy_above_hull_meV_per_atom": 7, "cohesive_energy_eV_per_atom": 4.35, "band_gap_eV": 0.55, "gap_is_direct": true, "least_direct_gap_eV": 0.55, "density_g_per_cm3": 7.69, "volume_Å3_per_atom": 19.61, "magnetic_order": "none", "formation_energy_with_spin_orbit_eV_per_atom": -0.602, "band_gap_with_spin_orbit_eV": 0.52, "least_direct_gap_with_spin_orbit_eV": 0.52, "dimensions_of_bonding": 3, "is_polar": false, "nearest_neighbours_Å": {"Pd–Sb": 2.65, "Ti–Pd": 2.66, "Pd–In": 2.7}, "neighbours": {"Ti": "4 Pd (2 at 2.66 and 2 at 2.69 Å), 3 In (1 at 3.04 and 2 at 3.08 Å) and 3 Sb (2 at 3.08 and 1 at 3.15 Å)", "Pd": "2 Sb at 2.65 Å, 4 Ti (2 at 2.66 and 2 at 2.69 Å) and 2 In at 2.70 Å", "In": "4 Pd at 2.70 Å and 6 Ti (2 at 3.04 and 4 at 3.08 Å)", "Sb": "4 Pd at 2.65 Å and 6 Ti (4 at 3.08 and 2 at 3.15 Å)"}, "lowest_mixture_of_other_formulas": [{"formula": "Pd2TiIn", "space_group": "Fm-3m", "share_of_atoms": 0.383, "formation_energy_eV_per_atom": -0.619, "structure_is_from": "the Materials Project"}, {"formula": "Ti10PdSb5", "space_group": "I422", "share_of_atoms": 0.288, "formation_energy_eV_per_atom": -0.586, "structure_is_by_analogy": true}, {"formula": "Ti3Pd4Sb4", "space_group": "I-42m", "share_of_atoms": 0.211, "formation_energy_eV_per_atom": -0.656, "structure_is_from": "OQMD"}, {"formula": "Pd2In3", "space_group": "P-3m1", "share_of_atoms": 0.118, "formation_energy_eV_per_atom": -0.556, "structure_is_from": "the Materials Project"}], "energy_above_that_mixture_meV_per_atom": 7}, "notes_on_the_results": {"notes": ["With a gap as narrow as this crystal's, r²SCAN can put the wrong valley lowest, as it does in Ge.", "The formation energy is relative to ω-Ti (lower in r²SCAN than its usual form), fcc Pd (ferromagnetic in r²SCAN, unlike the real metal; the moments lower it by about 10 meV per atom), tetragonal In and rhombohedral Sb.", "No moments survive from a start with parallel spins.", "The band gap is direct, at Γ."]}, "run_times": {"relaxation_and_ground_state": ["The learned potential PET-MAD, first guess at the structure, which DFT may not use (12 atoms): 10 s on 4 vCPUs (AMD EPYC).", "r²SCAN single point, 4 runs (12 atoms): from 13 s (75 k-points) to 24 s (6×6×6 k-mesh) on 4 vCPUs (AMD EPYC), summing to 81 s.", "r²SCAN relaxation (12 atoms, 75 k-points, 5 steps): 24 s on 4 vCPUs (AMD EPYC).", "r²SCAN single point with band energies, 3 runs (12 atoms, 5×5×5 k-mesh): from 21 s (bands at 11 k-points) to 44 s (bands at 61 k-points) on 4 vCPUs (AMD EPYC), summing to 89 s.", "r²SCAN+SOC single point with band energies (12 atoms, 75 k-points, bands at 8 k-points): 20 s on 16 vCPUs (AMD EPYC).", "Together these used 19 vCPU-minutes."]}}